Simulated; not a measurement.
{"formula": "KNa2BO3", "space_group": "Pmmn", "property": "relaxed structure and formation energy", "method": {"name": "r²SCAN", "program": "dft", "known_error": "On oxides and halides in our tests, it missed measured formation enthalpies by 0.07 eV per atom and volumes by 1% on average. Its competing phases and elements may have used one too. Put on one zero, their energies agreed within 0.13 meV per atom in nine of ten, but about one magnetic run in fifty ended in another state."}, "notes": ["A learned potential took the relaxation's first steps, and DFT finished it. No distortion of lower symmetry was looked for, except any that an order of spins or orbitals brings, so the crystal may be unstable against one.", "The hull is built from a list of measured and predicted phases of these elements, in the same method. Most of those were relaxed by a learned potential and then loosely by DFT, which in a few left the potential's cell as it was.", "A label such as O1 counts that element's sites, in the structure's order.", "The formation energy is relative to bcc K, bcc Na, α-rhombohedral B and O₂ molecules.", "Our list of phases has no other structure of this formula, so none was compared.", "The gap in r²SCAN is typically 20 to 30% too narrow, by our tests."], "structure": {"origin_choice": 2, "cell": {"a": 5.581, "b": 5.983, "c": 5.55}, "sites": [["K", "2a", 0.25, 0.25, 0.0779], ["Na", "4e", 0.25, 0.5208, 0.6255], ["B", "2b", 0.25, 0.75, 0.2041], ["O", "2b", 0.25, 0.75, 0.9558], ["O", "4f", 0.5371, 0.25, 0.6648]], "relaxed_in": "r²SCAN", "before_relaxation": {"source": "a measured one from the Crystallography Open Database", "space_group": "Pmmn", "origin_choice": 2, "cell": {"a": 5.602, "b": 6.039, "c": 5.568}, "sites": [["K", "2a", 0.25, 0.25, 0.0823], ["Na", "4e", 0.25, 0.52, 0.629], ["B", "2b", 0.25, 0.75, 0.2052], ["O", "2b", 0.25, 0.75, 0.9572], ["O", "4f", 0.5377, 0.25, 0.652]]}}, "values": {"formation_energy_eV_per_atom": -2.148, "energy_above_hull_meV_per_atom": 0, "cohesive_energy_eV_per_atom": 4.68, "band_gap_eV": 3.64, "gap_is_direct": false, "least_direct_gap_eV": 3.94, "density_g_per_cm3": 2.58, "volume_Å3_per_atom": 13.24, "magnetic_order": "none", "dimensions_of_bonding": 3, "is_polar": false, "nearest_neighbours_Å": {"B–O": 1.38, "Na–O": 2.29, "K–O": 2.8}, "neighbours": {"K": "6 O (4 at 2.80 and 2 at 3.07 Å) and 2 Na at 2.99 Å [4 more O at 3.52 Å]", "Na": "5 O (3 at 2.29 and 2 at 2.43 Å) [distorted NaO₅ square pyramid]", "B": "3 O (1 at 1.38 and 2 at 1.39 Å)", "O1": "1 B at 1.38 Å, 2 Na at 2.29 Å and 4 K (2 at 2.80 and 2 at 3.07 Å)", "O2": "1 B at 1.39 Å, 4 Na (2 at 2.29 and 2 at 2.43 Å) and 1 K at 2.80 Å"}, "shortest_distances_of_other_pairs_Å": {"Na–B": 2.71, "Na–Na": 2.74, "K–B": 3.07}, "lowest_mixture_of_other_formulas": [{"formula": "Na3BO3", "space_group": "P2_1/c", "share_of_atoms": 0.667, "formation_energy_eV_per_atom": -2.142, "structure_is_from": "the Materials Project"}, {"formula": "K3BO3", "space_group": "P2_1/c", "share_of_atoms": 0.333, "formation_energy_eV_per_atom": -2.101, "structure_is_by_analogy": true}], "energy_above_that_mixture_meV_per_atom": -20}, "measured": ["Measured at an unlisted temperature: a = 5.602 Å, b = 6.039 Å and c = 5.568 Å (Hoppe and Miessen, Zeitschrift für anorganische und allgemeine Chemie, 1984; COD 1511197). The relaxed volume is 1.6% smaller. In the measured cell, the relaxed fractional coordinates put every atom within 0.08 Å of its measured place.", "Measured: volume 13.45 Å³/atom (diffraction)."], "notes_on_the_results": {"notes": ["Through its 5 O, Na shares a face with 1 Na, edges with 3 Na and 1 B, and corners with 4 Na (Na–O–Na 133°) and 3 B. Through its 3 O, B shares edges with 2 Na, and corners with 6 Na. That count leaves out K.", "The relaxed crystal is itself among the listed phases, one from the Materials Project, and the Materials Project or the COD lists a sample in its space group.", "No moments survive from a start with parallel spins.", "The band gap is indirect, from the zone-boundary point k = (0, 0, 0.5) to Γ. The least direct gap lies at Γ. Here k is in the reciprocal axes of the conventional cell."]}, "run_times": {"relaxation_and_ground_state": ["r²SCAN single point, 2 runs (14 atoms): 6 s (54 k-points, spin-polarised) and 15 s (200 k-points) on 4 vCPUs (AMD EPYC).", "r²SCAN relaxation (14 atoms, 54 k-points, 6 steps): 14 s on 4 vCPUs (AMD EPYC).", "r²SCAN single point with band energies (14 atoms, 54 k-points, bands at 94 k-points): 6 s on 16 vCPUs (AMD EPYC).", "r²SCAN single point with band energies (14 atoms, 54 k-points, bands at 8 k-points): 7 s on 4 vCPUs (AMD EPYC).", "Together these used 4.4 vCPU-minutes."]}}